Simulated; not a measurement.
{"material": "amorphous Hf₆₈La₁₉Al₇Zr₆ oxide", "family": "amorphous high-κ oxides", "design": {"base": "Hf", "second": "Al", "second_percent": 7, "third": "Zr", "third_percent": 6, "fourth": "La", "fourth_percent": 19, "nitrogen": 0}, "nominal_atomic_percent": {"Al": 2.44, "Hf": 23.69, "La": 6.62, "O": 65.16, "Zr": 2.09}, "method": "The learned potential PET-MAD-S 1.6 cooled 6 melts of about 100 atoms (starting temperature 4000 to 4500 K) at 89 to 280 K/ps, with its pressure corrected to DFT's, to 45% of their starting temperature, and then to 300 K in a few ps. r²SCAN+rVV10 then relaxed each glass's atoms and volume at 0 K. Springs kept the hot anions from pairing. So fast a quench leaves more disorder than a real glass has, and the composition may really crystallise or unmix. VASP then calculated the cells in r²SCAN+rVV10 at one k-point, without spin. A cell counts as relaxed if no force is over 0.15 eV/Å. A learned potential proposes how the ions follow a strain or a field, and directions in which it slides are pinned. That can leave one cell's modulus a fifth too high. The moduli are Voigt's averages, an upper bound. Neighbours are counted within 1.32 times the cation's usual distance to its three nearest anions, and their means are over the cations. The mean bond length averages each kind of bond's median. The formation energy is from the elements' crystals and molecules, whose runs had their own cutoff and k-meshes, with no correction. The electrons' responses are plain r²SCAN's. The spectrum is of independent electrons on a finer mesh, with the empty bands raised by HSE06's shift. Tauc's line is fitted where α is 30,000 to 200,000 per cm, and no gap is given where it ends well below the cells' lowest transitions. The index is at 633 nm, from ε∞ in a finite field, with that spectrum's dispersion.", "check_against_measurements": {"summary": "Against measurements on dense films and bulk glasses of oxides and oxynitrides, this method's mean error, and its root-mean-square error in a change, were: density 1% low and 5% (45 cases); Young's modulus 18% low and 21% (29 cases); index 1% high and 3% (34 cases); dielectric constant κ 3% low and 37% (76 cases); Tauc gap 13% low and 23% (31 cases, and 1 with no value). Over amorphous materials of all sorts, they were 1% high and 2% for 50 bond lengths, and 1% high and 13% for 53 coordination numbers. No formation energy or thermal conductivity was compared.", "properties": {"density": {"bar": "met", "least_change_taken_as_resolved": "12%"}, "Young's modulus": {"bar": "missed, with an error in a change of 21% (23% among films), against a bar of 11% and 64% for predicting no change", "least_change_taken_as_resolved": "26%"}, "refractive index": {"bar": "missed, with an error in a change of 4.1% among films, against a bar of 3.5% and 19% for predicting no change", "least_change_taken_as_resolved": "7%"}, "dielectric constant κ": {"bar": "missed, with an error in a change of 37% (45% among films), against a bar of 15% and 90% for predicting no change", "least_change_taken_as_resolved": "57%"}, "Tauc gap": {"bar": "missed, with an error in a change of 23%, against a bar of 9% and 39% for predicting no change", "least_change_taken_as_resolved": "26%"}, "mean bond length": {"bar": "missed, with an error in a change of 2.7% among films, against a bar of 2% and 22% for predicting no change", "least_change_taken_as_resolved": "4%"}, "mean coordination number": {"bar": "missed, with an error in a change of 13% (15% among films), against a bar of 10% and 69% for predicting no change", "least_change_taken_as_resolved": "17%"}}}, "density_g_per_cm3": {"mean": 8.291, "standard_error": 0.1, "cells": 6}, "youngs_modulus_gpa": {"mean": 130.812, "standard_error": 4.585, "cells": 6}, "refractive_index": {"mean": 2.076, "standard_error": 0.009, "cells": 4}, "static_dielectric_constant": {"mean": 21.555, "standard_error": 1.091, "cells": 4}, "tauc_gap_ev": {"mean": 5.401, "standard_error": 0.034, "cells": 4}, "mean_coordination": {"mean": 6.426, "standard_error": 0.037, "cells": 6}, "mean_bond_length_angstrom": {"mean": 2.179, "standard_error": 0.003, "cells": 6}, "formation_energy_ev_per_atom": {"mean": -3.711, "standard_error": 0.008, "cells": 6}, "reuss_lower_bound_on_youngs_modulus_gpa": 112.487, "neighbours": {"Al": {"O": {"number": 4.8, "median_distance_angstrom": 1.818}}, "Hf": {"O": {"number": 6.275, "median_distance_angstrom": 2.1}}, "La": {"O": {"number": 7.59, "median_distance_angstrom": 2.517}}, "O": {"Al": {"number": 0.184, "median_distance_angstrom": 1.818}, "Hf": {"number": 2.279, "median_distance_angstrom": 2.1}, "La": {"number": 0.757, "median_distance_angstrom": 2.517}, "Zr": {"number": 0.215, "median_distance_angstrom": 2.135}}, "Zr": {"O": {"number": 6.462, "median_distance_angstrom": 2.135}}}, "spectrum": {"note": "Near and below the gap it includes the defect states that so fast a quench leaves.", "photon_energy_ev": [4.4, 4.9, 5.4, 5.9, 6.4, 6.9, 7.4, 7.9, 8.4], "epsilon_2": [0.0, 0.0, 0.031, 0.361, 1.303, 2.664, 4.063, 4.81, 5.073]}, "notes_on_the_results": {"remarks": ["2 of the 6 melts showed Bragg peaks at first, and ended amorphous only when cooled again, faster.", "HSE06's highest filled and lowest empty levels at Γ, which may be a defect's, lie 5.18, 5.15, 5.17, 5.47 eV apart in the cells. It puts the six levels on each side of the gap 1.14 eV further apart, on average, than r²SCAN does.", "Tauc's line is fitted to the cells' mean r²SCAN spectrum of independent electrons, raised by that much, where α is 30,000 to 200,000 cm⁻¹. α first reaches 10,000 cm⁻¹ at 5.55 eV and 100,000 cm⁻¹ at 6.20 eV.", "The cells' own indices are 2.089, 2.059, 2.063, 2.094, and those cells' mean density is 8.332 g/cm³."]}, "run_times": ["melt and quench on the learned potential PET-MAD-S 1.6 (with VASP's single points, to correct its pressure), 6 runs (98 to 103 atoms): 6,865 to 13,785 s each on 4 vCPUs (AMD EPYC).", "r²SCAN+rVV10 relaxation in VASP, 6 runs (98 to 103 atoms): 817 to 6,645 s each on 16 vCPUs (AMD EPYC).", "r²SCAN response to a field in VASP, 4 runs (98 to 103 atoms): 1,812 to 3,550 s each on 16 vCPUs (AMD EPYC, Intel Xeon).", "r²SCAN+rVV10 force constants in VASP, 4 runs (98 to 103 atoms): 529 to 1,631 s each on 16 vCPUs (AMD EPYC, Intel Xeon).", "r²SCAN+rVV10 elastic constants in VASP, 6 runs (98 to 103 atoms): 1,655 to 2,776 s each on 16 vCPUs (AMD EPYC, Intel Xeon).", "HSE06 levels in VASP, 4 runs (98 to 103 atoms): 281 to 408 s each on 16 vCPUs (AMD EPYC, Intel Xeon).", "r²SCAN optical spectrum in VASP, 4 runs (98 to 103 atoms): 815 to 1,125 s each on 16 vCPUs (AMD EPYC, Intel Xeon)."]}